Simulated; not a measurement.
{"formula": "TaVB3", "space_group": "Cmcm", "property": "plasma frequency and Fermi velocity", "method": {"name": "r²SCAN", "program": "The DFT code and BoltzTraP2 26.3.1", "known_error": "In our tests on 28 metals, its plasma frequencies missed the measured ones by 13% in the median and were mostly too high, most of all in the magnets Fe and FeSn, at 1.7 and 2.6 times the measured."}, "notes": ["BoltzTraP2 interpolated the bands from 981 irreducible k-points. The sums over the Fermi surface are at 300 K, without spin–orbit coupling. The plasma frequency is Drude's, unscreened. All electrons are taken to have one mean free path λ, which isn't calculated. Correlations that make electrons heavier are left out."], "structure": {"cell": {"a": 3.191, "b": 18.712, "c": 3.049}, "sites": [["Ta", "4c", 0, 0.0726, 0.25], ["V", "4c", 0, 0.7948, 0.25], ["B", "4c", 0, 0.3779, 0.25], ["B", "4c", 0, 0.4759, 0.25], ["B", "4c", 0, 0.6729, 0.25]], "relaxed_in": "r²SCAN", "starting_structure": "a calculated one from the Alexandria database"}, "values": {"plasma_frequency_eV": 4.82, "rms_fermi_velocity_1e5_m_per_s": 4.73, "resistivity_times_mean_free_path_1e-16_ohm_m2": 10.9, "lowest_plasma_frequency_eV": 4.29, "highest_plasma_frequency_eV": 5.26, "resistivity_times_mean_free_path_along_best_axis_1e-16_ohm_m2": 9.13, "resistivity_times_mean_free_path_along_worst_axis_1e-16_ohm_m2": 13.7}, "ground_state": {"method": "r²SCAN", "program": "dft", "energy_above_hull_meV_per_atom": 19, "magnetic_order": "none"}, "notes_on_the_results": {"notes": ["The plasma frequency is 5.26 eV along c, 4.87 along a and 4.29 along b, with a root mean square of 4.82. On their own k-mesh, these sums have 0.36 states per eV and atom at the Fermi level.", "The resistivity times λ is 9.13 × 10⁻¹⁶ Ω m² along c, 10.7 along a and 13.7 along b, with a harmonic mean of 10.9."]}, "run_times": {"this_property": ["r²SCAN single point with band energies (10 atoms, 528 k-points, bands at 154 k-points): 18 s on 4 vCPUs (AMD EPYC).", "r²SCAN single point with band energies, 4 runs (10 atoms, 528 k-points): from 9 s (bands at 396 k-points) to 13 s (bands at 981 k-points) on 16 vCPUs (AMD EPYC), summing to 40 s.", "BoltzTraP2, band interpolation and Boltzmann transport, 3 runs (10 atoms, 6 bands): from 6 s (154 irreducible k-points) to 9 s (981 irreducible k-points) on 4 vCPUs (Intel Xeon), summing to 22 s.", "Together these used 13 vCPU-minutes."]}}